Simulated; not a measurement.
{"formula": "Li2S", "space_group": "Fm-3m", "property": "band gap", "method": {"name": "HSE06, without phonons or spin–orbit coupling, but for the values that name the coupling", "program": "dft"}, "structure": {"cell": {"a": 5.69}, "sites": [["Li", "8c", 0.25, 0.25, 0.25], ["S", "4a", 0, 0, 0]], "relaxed_in": "r²SCAN", "starting_structure": "a measured one from the Crystallography Open Database"}, "values": {"band_gap_eV": 4.34, "gap_type": "indirect", "valence_top_at": "Γ", "conduction_bottom_at": "X", "least_direct_gap_eV": 5.34, "least_direct_gap_at": "Γ", "band_gap_with_spin_orbit_eV": 4.32}, "ground_state": {"method": "r²SCAN", "program": "dft", "energy_above_hull_meV_per_atom": 0, "band_gap_eV": 3.87, "magnetic_order": "none"}, "notes_on_the_results": {"notes": ["The gap with spin–orbit coupling is HSE06's, less the 0.02 eV that the coupling takes from the gap in r²SCAN on this structure."], "on_the_method": {"known_error": "In our tests on crystals other than halides to which it gave 4 to 6 eV, HSE06 missed 14 measured band gaps by 0.4 eV on average, nearly always too narrow, and 28 edges of absorption by as much, either way."}}, "run_times": {"this_property": ["HSE06 single point with band energies (3 atoms, 5×5×5 k-mesh, bands at 1 k-point): 5 s on 16 vCPUs (AMD EPYC).", "r²SCAN+SOC single point with band energies (3 atoms, 6×6×6 k-mesh, with a search for the band edges over many further k-points): 5 s on 4 vCPUs (AMD EPYC).", "Together these used 1.7 vCPU-minutes.", "Of these, the runs added for a study of the band edges with spin–orbit coupling (methods run: r²SCAN+SOC) used 20 vCPU-seconds.", "A calculation may also rest on runs that weren't added for it."]}}